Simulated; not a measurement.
{"formula": "BaRuInGa2", "space_group": "P4/mmm", "property": "relaxed structure and formation energy", "method": {"name": "r²SCAN", "program": "dft", "known_error": "On alloys and other crystals with few anions or none in our tests, it missed measured formation enthalpies by 0.05 eV per atom and volumes by 1.5% on average. Its competing phases and elements may have used any of our builds. Put on one zero, their energies agreed within 0.13 meV per atom in nine of ten, but about one magnetic run in fifty ended in another state."}, "notes": ["A learned potential took the relaxation's first steps, and DFT finished it. No distortion of lower symmetry was looked for, except any that an order of spins or orbitals brings, so the crystal may be unstable against one.", "The hull is built from a list of measured and predicted phases of these elements, in the same method. Most of those were relaxed by a learned potential and then loosely by DFT, which in a few left the potential's cell as it was.", "In our tests the cohesive energies of 22 transition metals missed by 0.4 eV per atom on average, and a compound carries its elements' errors in proportion.", "The states at the Fermi level are averaged over about 0.1 eV.", "Our list of phases has no other structure of this formula, so none was compared.", "This is the lowest state found from six collinear starts."], "structure": {"cell": {"a": 4.861, "c": 5.147}, "sites": [["Ba", "1a", 0, 0, 0], ["Ru", "1d", 0.5, 0.5, 0.5], ["In", "1c", 0.5, 0.5, 0], ["Ga", "2e", 0, 0.5, 0.5]], "relaxed_in": "r²SCAN", "before_relaxation": {"source": "a calculated one from the Alexandria database", "space_group": "P4/mmm", "cell": {"a": 4.903, "c": 5.19}, "sites": [["Ba", "1a", 0, 0, 0], ["Ru", "1d", 0.5, 0.5, 0.5], ["In", "1c", 0.5, 0.5, 0], ["Ga", "2e", 0, 0.5, 0.5]]}}, "values": {"formation_energy_eV_per_atom": -0.462, "energy_above_hull_meV_per_atom": 65, "cohesive_energy_eV_per_atom": 3.74, "band_gap_eV": 0.0, "states_at_fermi_level_per_eV_per_atom": 0.55, "unenhanced_sommerfeld_coefficient_mJ_per_K2_per_mol_of_atoms": 1.29, "density_g_per_cm3": 6.73, "volume_Å3_per_atom": 24.32, "magnetic_order": "none", "dimensions_of_bonding": 3, "is_polar": false, "nearest_neighbours_Å": {"Ru–Ga": 2.43, "Ru–In": 2.57, "Ba–In": 3.44}, "neighbours": {"Ba": "4 In at 3.44 Å and 8 Ga at 3.54 Å [cuboctahedron]", "Ru": "4 Ga at 2.43 Å and 2 In at 2.57 Å", "In": "2 Ru at 2.57 Å (180° apart) and 4 Ba at 3.44 Å", "Ga": "2 Ru at 2.43 Å (180° apart), 4 Ga at 3.44 Å, 4 Ba at 3.54 Å and 4 In at 3.54 Å"}, "lowest_mixture_of_other_formulas": [{"formula": "BaRuGa3", "space_group": "Pm-3m", "share_of_atoms": 0.5, "formation_energy_eV_per_atom": -0.529, "structure_is_from": "Alexandria"}, {"formula": "BaIn2", "space_group": "Imma", "share_of_atoms": 0.3, "formation_energy_eV_per_atom": -0.655, "structure_is_from": "the Materials Project"}, {"formula": "RuGa2", "space_group": "Fddd", "share_of_atoms": 0.15, "formation_energy_eV_per_atom": -0.439, "structure_is_from": "the Materials Project"}, {"formula": "Ru", "share_of_atoms": 0.05}], "energy_above_that_mixture_meV_per_atom": 65}, "notes_on_the_results": {"notes": ["The formation energy is relative to bcc Ba, hcp Ru, tetragonal In and α-Ga."]}, "run_times": {"relaxation_and_ground_state": ["The learned potential PET-MAD, first guess at the structure, which DFT may not use (5 atoms): 14 s on 4 vCPUs (AMD EPYC).", "r²SCAN single point, 12 runs: from 6 s (5 atoms, 250 k-points, light settings) to 32 s (5 atoms, 686 k-points, spin-polarised) on 4 vCPUs (AMD EPYC), summing to 2.6 min.", "r²SCAN relaxation, 2 runs (5 atoms, 320 k-points, spin-polarised, 4 steps): 18 to 23 s each on 4 vCPUs (AMD EPYC).", "r²SCAN single point with band energies (5 atoms, 360 k-points, bands at 186 k-points): 11 s on 4 vCPUs (AMD EPYC).", "Together these used 15 vCPU-minutes."]}}